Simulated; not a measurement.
{"formula": "K2BaCr2O8", "space_group": "R-3m", "property": "band gap under pressure", "method": {"name": "r²SCAN, from cells of slightly less and more volume with the shape and atoms relaxed, at 0 K", "program": "dft", "known_error": "In our tests of r²SCAN on nine mostly stiff crystals without moments, the gap's dE/d ln V was on average 1.0 eV from the measured one and its dE/dP 7 meV per GPa, though a soft crystal's error per GPa can be many times that."}, "notes": ["The remaining notes are on the crystal's structure and ground state.", "In a chromate or an alkali metal's vanadate, the gap in r²SCAN can be too wide, as four were by 15 to 23% in our tests."], "caution": "Some of these results are doubtful; see the notes after them.", "values": {"gap_slope_with_pressure_meV_per_GPa": -4.4, "gap_slope_with_log_volume_eV": 0.19, "least_direct_gap_slope_with_log_volume_eV": 0.17, "hydrostatic_bulk_modulus_GPa": 43.2}, "structure": {"cell": {"a": 5.698, "c": 21.536}, "sites": [["K", "6c", 0, 0, 0.2011], ["Ba", "3a", 0, 0, 0], ["Cr", "6c", 0, 0, 0.4062], ["O", "6c", 0, 0, 0.33], ["O", "18h", 0.157, 0.843, 0.5688]], "relaxed_in": "r²SCAN", "starting_structure": "a calculated one from the Materials Cloud three-dimensional crystals database, as copied in the data set Massive Atomic Diversity"}, "ground_state": {"method": "r²SCAN", "program": "dft", "energy_above_hull_meV_per_atom": 0, "band_gap_eV": 3.23, "magnetic_order": "none"}, "notes_on_the_results": {"notes": ["With 2% less and more volume (steps of 0.02 in ln V), and the shape and atoms relaxed, the pressure changes by +0.91 and −0.81 GPa, which is a bulk modulus of 43.2 GPa. Each 1% of volume changes a by 0.35% and c by 0.30%.", "The r²SCAN gap changes by −4 meV when squeezed and by +4 meV when stretched, so dE/d ln V is 0.19 eV and dE/dP is −4.4 meV per GPa.", "The least direct gap changes by −3 meV when squeezed and by +4 meV when stretched, so its dE/d ln V is 0.17 eV and its dE/dP is −3.9 meV per GPa.", "A slope of under 1 eV in the volume is within the method's error, so even its sign is unsure."]}, "run_times": {"this_property": ["r²SCAN relaxation in a fixed cell, 5 runs (13 atoms, 196 k-points): from 7 s (2 steps) to 12 s (5 steps) on 16 vCPUs (AMD EPYC), summing to 49 s.", "r²SCAN single point with band energies, 3 runs (13 atoms, 4×4×4 k-mesh, bands at 27 k-points): 9 to 10 s each on 4 vCPUs (AMD EPYC), summing to 29 s.", "Together these used 15 vCPU-minutes."]}}